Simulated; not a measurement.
{"formula": "Ni3ZnSi2", "space_group": "P1", "property": "orbital make-up of the electronic states", "method": {"name": "r²SCAN, with Löwdin's projections of the states", "program": "our DFT code", "known_error": "In our tests on 61 crystals, our DFT code and VASP agreed within 0.05 eV on a centre and 1 point on a share nine times in ten, but another choice of orbitals often changes a share by 10 to 60% of itself, and typically moves a centre by 0.1 eV, or by 0.3 for an early metal's d and 0.7 for a metal's p."}, "notes": ["Our DFT code projects the states on free atoms' orbitals, made orthogonal by Löwdin's method, and our own script averages over energy, so counts and shares are approximate.", "A shell's centre is the mean energy of the middle 80% of its filled states, over all its element's atoms, and its marks are the means around their 10% and 90% points. Its count includes its share of the bonds, so a formally empty shell has one too.", "In our tests against measurement (in arXiv:1505.05245 and arXiv:2007.11150), r²SCAN put the d states of Zn and Cd 1.6 to 3.2 eV too high.", "Energies are from the Fermi level, and states are counted down to −12 eV, or −17 for Zn 3d and Si 3p. A shell may have gaps between its marks, so its centre is a mean and needn't be a level. Weight in a distant band can pull a mark far out, and the centre too.", "Densities of states are of both spins, and are converged to about 5%, except beside narrow peaks and in dips. Those at the Fermi level are averaged over about 0.1 eV, so beside a steep edge they take in its tail.", "The rest of the states lies in shells that aren't named, such as most elements' outer s, or in no orbital, as between the atoms. Most metals' empty p shells aren't projected on, so their neighbours' counts and shares take in part of that weight."], "values": {"filled_shells": {"Ni 3d": {"electrons_per_atom": 9.0, "centre_eV": -2.76, "lower_mark_eV": -4.7, "upper_mark_eV": -1.4}, "Zn 3d": {"electrons_per_atom": 9.9, "centre_eV": -7.93, "lower_mark_eV": -8.3, "upper_mark_eV": -6.9}, "Si 3p": {"electrons_per_atom": 3.1, "centre_eV": -5.33, "lower_mark_eV": -9.4, "upper_mark_eV": -1.7}}, "states_at_the_fermi_level_per_eV_per_atom": 0.32, "mean_states_per_eV_per_atom_in_ranges_from_the_fermi_level": {"−1.5 to 0 eV": 0.45, "−0.3 to 0 eV": 0.27, "0 to 0.3 eV": 0.32, "0 to 1.5 eV": 0.29}, "shares_at_the_fermi_level_percent": {"Ni 3d": 55, "Si 3p": 27, "the rest": 18}, "states_at_the_fermi_level_per_eV_per_atom_of_its_element": {"Ni 3d": 0.35, "Zn 3d": 0.009, "Si 3p": 0.26}}, "structure": {"cell": {"a": 4.479, "b": 4.488, "c": 13.474, "alpha": 88.58, "beta": 89.46, "gamma": 89.33}, "sites": [["Ni", "1a", 0, 0, 0], ["Ni", "1a", 0.005, 0.9863, 0.3258], ["Ni", "1a", 0.0072, 0.981, 0.6524], ["Ni", "1a", 0.2763, 0.4932, 0.0709], ["Ni", "1a", 0.2845, 0.4828, 0.4012], ["Ni", "1a", 0.2888, 0.4594, 0.7303], ["Ni", "1a", 0.4933, 0.7594, 0.9078], ["Ni", "1a", 0.5061, 0.7643, 0.2348], ["Ni", "1a", 0.5125, 0.7542, 0.5673], ["Ni", "1a", 0.7847, 0.2895, 0.8363], ["Ni", "1a", 0.8044, 0.295, 0.1687], ["Ni", "1a", 0.8096, 0.2862, 0.4993], ["Zn", "1a", 0.5, 0.9771, 0.3987], ["Zn", "1a", 0.4959, 0.9883, 0.0659], ["Zn", "1a", 0.5009, 0.9537, 0.7351], ["Zn", "1a", 0.9945, 0.7954, 0.8317], ["Si", "1a", 0.2999, 0.2782, 0.8964], ["Si", "1a", 0.3127, 0.2829, 0.2317], ["Si", "1a", 0.3213, 0.2741, 0.5646], ["Si", "1a", 0.801, 0.4777, 0.3366], ["Si", "1a", 0.8028, 0.4853, 0.0016], ["Si", "1a", 0.806, 0.4693, 0.6728], ["Si", "1a", 0.9952, 0.801, 0.1661], ["Si", "1a", 1.0003, 0.7888, 0.4977]], "relaxed_in": "r²SCAN", "starting_structure": "a calculated one from the Materials Project"}, "ground_state": {"method": "r²SCAN", "program": "our DFT code", "energy_above_hull_meV_per_atom": 16, "magnetic_order": "none"}, "notes_on_the_results": {"notes": ["Within 1.5 eV of the Fermi level the density of states, per eV and atom and averaged over about 0.1 eV, is highest (0.87) at the lower end of that range. Within 1.5 eV of the Fermi level it is lowest (0.16) at −0.55 eV."]}, "run_times": {"this_property": ["Our DFT code, r²SCAN single point with density of states (24 atoms, 192 k-points, 1,125-point k-mesh for the density of states): 11 min on 16 vCPUs (Intel Xeon)."]}}